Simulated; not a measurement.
{"formula": "Sr2Bi2O2Se3", "space_group": "C2/m", "property": "Seebeck coefficient against doping and temperature", "of": {"carriers": "electrons"}, "method": {"name": "Boltzmann equation at a constant relaxation time, on HSE06's bands with spin–orbit coupling, as our own script fitted them to its levels and r²SCAN's", "program": "The DFT code and BoltzTraP2 26.3.1", "known_error": "In our only tests with gaps over 1 eV in r²SCAN, on three oxides and TiCoSb, whose gaps reach 2.2 eV, it fell short of all 14 measured coefficients, typically by a third. Our checks add no k-points between the lines that a note describes, so a value can occasionally be off by several times what they show, above all where many bands cross near an edge, as in a supercell."}, "notes": ["Each mass is that of one parabolic band with as many electrons and the same conductivity or Seebeck coefficient.", "While one sign of carrier conducts, the coefficient depends on how the relaxation time changes with energy, and not on its length. The second set of values has scattering in proportion to the density of states, which in doped crystals missed measurements by more, nearly always falling short, and sometimes had the wrong sign.", "The highest power factor is sought among the dopings of 10¹⁷ to 10²¹ per cm³ that give the coefficient the carriers' own sign, and leave the Fermi level within 0.5 eV of the gap.", "Doping only moves the Fermi level in the static crystal's bands, which is crude at 10²¹ per cm³. Phonon drag and polarons are left out, and whether the crystal can be so doped or so heated isn't calculated.", "The remaining notes are on the crystal's structure and ground state.", "Without spin–orbit coupling, the gap in r²SCAN of a compound of Pb, Bi or Po can be far wider than the real one, as it is in PbTe and Bi₂Te₃.", "With spin–orbit coupling a gap in r²SCAN is usually too narrow, so it needn't be nearer the real one than the gap without."], "caution": "Some of these results are doubtful; see the notes after them.", "structure": {"cell": {"a": 13.566, "b": 4.101, "c": 9.581, "beta": 123.17}, "sites": [["Sr", "4i", 0.1069, 0, 0.3977], ["Bi", "4i", 0.3086, 0, 0.8624], ["O", "4i", 0.3126, 0, 0.6479], ["Se", "2a", 0, 0, 0], ["Se", "4i", 0.3714, 0, 0.2858]], "relaxed_in": "r²SCAN", "starting_structure": "a measured one from the Crystallography Open Database"}, "values": {"net_doping_per_cm3": [1e+18, 1e+19, 1e+20, 1e+21], "seebeck_coefficient_microvolt_per_K": {"300 K": [-554, -356, -165, -24], "600 K": [-625, -427, -231, -60], "900 K": [-660, -468, -271, -94]}, "seebeck_coefficient_with_scattering_by_density_of_states_microvolt_per_K": {"300 K": [-508, -313, -133, -34], "600 K": [-594, -397, -204, -42], "900 K": [-623, -440, -244, -58]}, "seebeck_coefficient_by_axis_microvolt_per_K": {"best conducting": {"300 K": [-559, -362, -171, -25], "600 K": [-631, -432, -236, -54], "900 K": [-665, -469, -271, -83]}, "second": {"300 K": [-527, -329, -131, null], "600 K": [-580, -382, -183, null], "900 K": [-624, -458, -268, -195]}, "third": {"300 K": [null, null, null, null], "600 K": [null, null, null, null], "900 K": [null, null, null, null]}}, "conductivity_over_relaxation_time_1e18_per_ohm_m_s": {"300 K": [0.059, 0.59, 5.7, 36], "600 K": [0.05, 0.5, 4.8, 35], "900 K": [0.044, 0.43, 4.2, 33]}, "conductivity_over_relaxation_time_by_axis_1e18_per_ohm_m_s": {"best conducting": {"300 K": [0.15, 1.5, 15, 110], "600 K": [0.13, 1.3, 13, 98], "900 K": [0.12, 1.2, 11, 88]}, "second": {"300 K": [0.028, 0.28, 2.4, null], "600 K": [0.017, 0.17, 1.5, null], "900 K": [0.013, 0.13, 1.2, 9.2]}, "third": {"300 K": [null, null, null, null], "600 K": [null, null, null, null], "900 K": [null, null, null, null]}}, "undoped_seebeck_coefficient_microvolt_per_K": {"600 K": 124, "900 K": 130}, "undoped_seebeck_coefficient_with_scattering_by_density_of_states_microvolt_per_K": {"600 K": 739, "900 K": 450}, "undoped_seebeck_coefficient_by_axis_microvolt_per_K": {"best conducting": {"600 K": -490, "900 K": -288}, "second": {"600 K": 882, "900 K": 674}, "third": {"600 K": 1128, "900 K": 814}}, "undoped_conductivity_over_relaxation_time_1e18_per_ohm_m_s": {"600 K": 4.8e-05, "900 K": 0.005}, "undoped_conductivity_over_relaxation_time_by_axis_1e18_per_ohm_m_s": {"best conducting": {"600 K": 8.2e-05, "900 K": 0.0086}, "second": {"600 K": 5.5e-05, "900 K": 0.0055}, "third": {"600 K": 8.6e-06, "900 K": 0.00089}}, "undoped_carriers_of_each_sign_per_cm3": {"600 K": 420000000000000.0, "900 K": 4.8e+16}, "fermi_level_above_the_conduction_band_bottom_eV": {"300 K": [-0.1, -0.04, 0.03, 0.21], "600 K": [-0.26, -0.14, -0.01, 0.21], "900 K": [-0.44, -0.26, -0.07, 0.19]}, "conductivity_mass_in_electron_masses": {"300 K": [0.48, 0.48, 0.5, 0.78], "600 K": [0.56, 0.56, 0.58, 0.81], "900 K": [0.65, 0.65, 0.67, 0.86]}, "seebeck_mass_in_electron_masses": {"300 K": [1.6, 1.6, 1.5, 0.81], "600 K": [1.4, 1.4, 1.3, 1.0], "900 K": [1.3, 1.3, 1.2, 1.1]}, "highest_power_factor_over_relaxation_time_1e10_W_per_m_K2_s": {"300 K": 15, "600 K": 28, "900 K": 39}, "doping_at_that_power_factor_per_cm3": {"300 K": 1e+20, "600 K": 2e+20, "900 K": 3e+20}, "seebeck_coefficient_at_that_power_factor_microvolt_per_K": {"300 K": -165, "600 K": -174, "900 K": -176}, "gap_of_these_bands_eV": 1.24}, "ground_state": {"method": "r²SCAN", "program": "dft", "energy_above_hull_meV_per_atom": 0, "magnetic_order": "none"}, "notes_on_the_results": {"notes": ["The bands are r²SCAN's, corrected by a fit to HSE06's own levels at 41 k-points. Near the edges the fit misses a point that is left out of it by about 2 meV, on average.", "The bands have a gap of 1.24 eV, against a gap of 1.03 eV in r²SCAN with spin–orbit coupling.", "Within 0.3 eV of their bottom, the conduction bands have minima at Γ (one valley) and at a point near k = (1, 0.35, 0) (2 valleys, 0.29 eV higher). Here k is in the reciprocal axes of the conventional cell. Valleys with a barrier of under 15 meV between them count as one. Where two bands cross, the interpolation can make the crossing look like a valley.", "The sums count the calculated bands' states within 1.2 eV of the band edges, with BoltzTraP2's limit on the Fermi function's argument (fd._FD_XMAX) set to 60. For the second set, our script finds the mean squared velocity at each energy in bins of 0.005 meV, on up to eight randomly shifted k-meshes.", "BoltzTraP2 interpolated the bands from 4,613 k-points that symmetry leaves distinct, and misses further points near the edges by about 1 meV. The crystal's lattice planes lie up to 8.0 Å apart, so each k-point near a band edge was put on a line of 16 across the zone, at right angles to those planes. As a check, the sums were repeated with lines of half as many, and with a Fourier series that is smoother from one line to the next, each time with other random shifts. That changes the given tables of Seebeck coefficients and conductivities by 5% or less, with a coefficient's size taken as at least 86 μV/K and at most 500. Any that it changes by over 5%, or doesn't give, is null, as is an axis's coefficient wherever its conductivity is. So is any mass or power factor that rests on one, or itself changes by over 10%, or whose best doping isn't settled. The values along an axis are null wherever it conducts under 2% as well as the best, since the fit's errors of a few meV can exceed the bands' own dispersion along it.", "At 900 K and light doping, the undoped crystal's own electrons and holes shrink the second set's values. Those values then hang on the gap.", "The undoped values hang on the gap, and the coefficient above all on the assumption that electrons and holes have the same relaxation time. At 600 and 900 K they hold only for a perfect crystal, since a real one's defects can outnumber so few carriers. At 300 K so few carriers cross the gap that they aren't given.", "The values without an axis are for grains of all orientations side by side. In so low a symmetry the axes are the conductivity's principal ones, which are found anew at each doping and temperature. It can conduct under 5% as well along the second and along the third as it does at best, so the coefficient there is of little use, and a few carriers of the other sign can set it.", "The remaining notes are on the crystal's structure and ground state.", "The crystal's relaxation began in space group P2_1/c with 18 atoms in the primitive cell, and ended within 0.03 Å of the higher symmetry of space group C2/m."]}, "run_times": {"this_property": ["r²SCAN+SOC single point with band energies, 7 runs (9 atoms, 48 k-points): from 9 s (bands at 11 k-points) to 36 s (bands at 129 k-points) on 16 vCPUs (AMD EPYC), summing to 3.1 min.", "Gaussian-process model of a hybrid's correction to the bands, 3 runs: 1 s each on 4 vCPUs (Intel Xeon), summing to 3 s.", "HSE06+SOC single point with band energies, 2 runs (9 atoms, 24 k-points, light settings): 95 s (bands at 18 k-points) and 99 s (bands at 12 k-points) on 16 vCPUs (AMD EPYC).", "r²SCAN+SOC single point with band energies, 31 runs (9 atoms, 48 k-points): from 28 s to 5.8 min (both of those: bands at 133 k-points) on 16 vCPUs (Intel Xeon), summing to 44 min.", "BoltzTraP2, band interpolation and Boltzmann transport (9 atoms, 4 bands, 4,613 irreducible k-points): 2.8 min on 16 vCPUs (AMD EPYC).", "BoltzTraP2, band interpolation and Boltzmann transport, 2 runs (9 atoms, 4 bands): 50 s (2,313 irreducible k-points) and 2.5 min (4,613 irreducible k-points) on 4 vCPUs (AMD EPYC).", "BoltzTraP2, band interpolation and search for valleys (9 atoms, 4 bands, 500 irreducible k-points): 6 s on 4 vCPUs (AMD EPYC).", "Together these used 14 vCPU-hours."]}}